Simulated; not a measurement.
{"step": "Si3H8* → SiH3SiH2SiH2* + H*", "covered_by": "CH2CHCH2*, 7 in the cell, or 4.4 a nm²", "face": "MnP-type RhSi(011)", "about": "Part of a network of reactions for the thermal atomic layer deposition of RhSi on itself. The slab was cut from the crystal at rev-vdW-DF2's lattice (a = 5.570, b = 3.107, c = 6.393 Å), and is 7.0 Å thick, with its lowest 50% of atoms held and Si outermost. In rev-vdW-DF2 it had the lowest surface energy of 38 endings of 9 low-index faces that aren't polar, each in its smallest cell, at chemical potentials midway between those of the film's equilibria with its two neighbouring solids. In rev-vdW-DF2's tests of this slab with Cl, CO and an adatom, a finer k-mesh than the energies' moved an energy of adsorption by up to 0.02 eV (1.2%), and more held layers by 0.05 eV (3.8%), where the percentages are of those energies' mean size. The film is taken to be this form of the crystal, though it may grow in another, or be amorphous.", "method": "Plane-wave PAW DFT in our DFT code. rev-vdW-DF2 made the structures and vibrations, from starts that learned potentials proposed, and r²SCAN+rVV10, optB88-vdW and RPBE are single points on those structures. optB88-vdW is close kin to rev-vdW-DF2, so their agreement shows little. RPBE has no dispersion, so it binds large fragments too weakly, to the slab and to each other. A star marks what is adsorbed. Energies are electronic, with no zero-point energy unless they say so. PET-MAD ran with D3 dispersion. The slab is Rh48Si48, with its lowest 48 atoms held, in a cell of 1.58 nm² by 27.5 Å, with a dipole correction. Its k-mesh is 2×2 shifted for structures and 2×2 shifted for energies, which are extrapolated from a Gaussian smearing of 0.2 eV. Each energy had a search for lower electronic states. rev-vdW-DF2's also tested for a magnet, and the other methods have spin only where it found one. In a bond or a structure the slab's atoms are marked (s) and the layer's (l), and z is from the slab's highest atom under the layer alone. Atoms count as bonded within 1.22 times the sum of their covalent radii plus 0.1 Å, and hollows of different stacking aren't told apart. Wavenumbers are with the slab held still, so by the reduced mass the stretch of a bond to one of its atoms is too low, by up to about half where that atom is much the lighter. The layer is held still too, so the stretch of a heavy atom's bond to one of its light atoms can be several times too low. The layer's copies are spectators, and whatever the equation names is added to them. Every structure has that same count, which stay whole on the slab but are arranged anew, and its energy is taken against the layer alone, as its own search arranged it, which needn't be the lowest way. What is added can squeeze the spectators into the rest of a small cell, which can cost more than on a wide face at this coverage. Only a metal atom that is added, bare or in a complex, may bond to spectators, and not if one of its ligands is their like. Any other bond to one counts as another species, and so as another step. Whether such a layer would form, or last at a process's temperature, isn't tested here. Each reactant and product is at its lowest found, in a cell of its own with the whole layer. But Si3H8* was sought by landing the free molecule, so a lower form may lie behind a barrier. A path may pass through such a form, and the values still count from the given one.", "the_layer_alone_in_rev-vdW-DF2": {"copies_by_their_bonds": {"C to 1 Si": 4, "C to 1 Rh (×2); C to 1 Si": 2, "C to 1 Rh; C to 1 Si (×2)": 1}}, "search": "The learned potential PET-MAD began 18 scans and 40 guesses with the bonds half made, tried tops in 96 further arrangements of the spectators, and refined the lowest. A further search put DFT's top on the clean face among the spectators. DFT tried only the lowest few paths, and a lower one may exist. Moves between sites, of the spectators too, are taken to be faster than the step.", "known_errors": ["Against 15 barriers of small molecules on Ru, Rh, Ir and NiAl, derived from measurements (three are those of functionals that match molecular beams, one of them RPBE), the mean absolute error was 0.41 eV (46% of the mean size) in rev-vdW-DF2, 0.50 (55%) in r²SCAN+rVV10, 0.35 (39%) in optB88-vdW and 0.16 (18%) in RPBE. On average rev-vdW-DF2 put the 7 from the gas 0.56 eV (77%) too low, the 5 splittings on the surface 0.29 eV (31%) too low and the 3 recombinations 0.28 eV (22%) too high. In rev-vdW-DF2, 29 differences between them of over 0.2 eV (0.87 on average) were 58% off, and 86% had the right sign. So rev-vdW-DF2 missed our pass mark (0.2 eV and 25%, with differences under 50% off and 85% right in sign). RPBE met it. Trends between faces are barely tested. No measured case had a halogen, a precursor or a large ligand, or was on Mo or a silicide.", "That check is of clean faces. Among spectators only two values were checked, water's binding among O on Ru and CO's barrier to burning among O on Rh (with 0.44 of a layer, against the measured 0.5), and the mean absolute error was 0.18 eV (20% of the mean size) in rev-vdW-DF2, 0.33 (37%) in r²SCAN+rVV10, 0.18 (21%) in optB88-vdW and 0.27 (30%) in RPBE. These are too few for a pass.", "A lower arrangement may exist. A fragment that is no step's reactant has seldom had such a start.", "Of 161 random states and tops on covered faces, a search twice as long from another seed found one lower by over 0.1 eV for 29 (18%), by 1.12 eV at most, and only a higher one for 25. It found one for 1 of the 2 that had none.", "In 14 random cases with no spin in the narrower cells, VASP's r²SCAN+rVV10 gave the saddles' heights over their two ends within 0.008 eV of this program's on average (1.0% of their mean size), and 0.04 eV at worst."], "outcome": "The top is a saddle that was converged on DFT's forces, with a negative curvature along its mode. DFT relaxations from its two sides gave the structures before and after it. Those could stop at 0.05 eV/Å, so either may be a shelf and no true minimum.", "top_above_the_reactants_eV": {"covered": {"rev-vdW-DF2": 1.54, "r²SCAN+rVV10": 1.56, "optB88-vdW": 1.81, "RPBE": 2.23, "range": "0.69 eV, 39% of their mean size (0.27 eV without RPBE)"}, "clean": {"rev-vdW-DF2": 0.0, "r²SCAN+rVV10": 0.01, "optB88-vdW": 0.01, "RPBE": 0.01}}, "top_above_the_free_molecule_eV": {"covered": {"rev-vdW-DF2": 1.09, "r²SCAN+rVV10": 1.08, "optB88-vdW": 1.2, "RPBE": 2.72, "range": "1.64 eV, 108% of their mean size (0.12 eV without RPBE)", "signs": "agree"}, "clean": {"rev-vdW-DF2": -1.11, "r²SCAN+rVV10": -1.34, "optB88-vdW": -0.87, "RPBE": 0.18}}, "top_above_the_products_eV": {"covered": {"rev-vdW-DF2": 2.94, "r²SCAN+rVV10": 3.26, "optB88-vdW": 2.59, "RPBE": 2.62, "range": "0.67 eV, 23% of their mean size (0.67 eV without RPBE)"}, "clean": {"rev-vdW-DF2": 1.18, "r²SCAN+rVV10": 1.25, "optB88-vdW": 1.18, "RPBE": 1.08}}, "reaction_energy_eV": {"covered": {"rev-vdW-DF2": -1.4, "r²SCAN+rVV10": -1.7, "optB88-vdW": -0.77, "RPBE": -0.39, "range": "1.31 eV, 123% of their mean size (0.93 eV without RPBE)", "signs": "agree"}, "clean": {"rev-vdW-DF2": -1.18, "r²SCAN+rVV10": -1.24, "optB88-vdW": -1.17, "RPBE": -1.07}}, "rise_of_the_top_from_the_clean_face_eV": {"rev-vdW-DF2": 2.2, "r²SCAN+rVV10": 2.42, "optB88-vdW": 2.07, "RPBE": 2.53, "range": "0.46 eV, 20% of their mean size (0.35 eV without RPBE)", "signs": "agree"}, "rates": {"about": "By transition-state theory, at kT/h over the highest in free energy of the top and the two sides, with no tunnelling, diffusion or count of equivalent paths. Where two fragments meet, a constant is per site, and is to be multiplied by both coverages. The adsorbate's atoms vibrate harmonically on a rigid slab, with imaginary modes and those under 50 cm⁻¹ raised to that, which understates the entropy of what is loosely bound. They leave out the layer's own vibrations and the entropy of its arrangements.", "°C": [200, 300, 400], "forward": {"rev-vdW-DF2_zero_point_change_to_the_top_eV": -0.06, "rev-vdW-DF2_prefactor_over_the_top_at_300_°C_per_s": "4.1e+11", "log10_rate_constant_per_s": {"rev-vdW-DF2": [-4.1, -1.4, 0.6], "r²SCAN+rVV10": [-4.4, -1.6, 0.4], "optB88-vdW": [-7.1, -3.8, -1.5], "RPBE": [-11.5, -7.4, -4.6], "range": [7.4, 6.0, 5.2], "range_without_RPBE": [3.0, 2.4, 2.1]}}, "backward": {"rev-vdW-DF2_zero_point_change_to_the_top_eV": 0.01, "rev-vdW-DF2_prefactor_over_the_top_at_300_°C_per_s": "5.3e+14", "log10_rate_constant_per_s": {"rev-vdW-DF2": [-16.8, -11.2, -7.3], "r²SCAN+rVV10": [-20.2, -14.0, -9.7], "optB88-vdW": [-13.1, -8.1, -4.7], "RPBE": [-13.4, -8.4, -4.9], "range": [7.1, 5.9, 5.0], "range_without_RPBE": [7.1, 5.9, 5.0]}}, "from_the_gas": {"about": "Of an ideal gas that is trapped at every collision, and then either leaves or takes this step, on 15 sites a nm². It assumes a free way to where the path begins, which may be a ready hole in the layer, so the real chance may be orders of magnitude lower.", "collisions_per_site_and_s_at_10_Pa": [8400.0, 7600.0, 7000.0], "log10_chance_per_collision_if_the_way_in_is_free": {"rev-vdW-DF2": [-16.5, -14.4, -12.9], "r²SCAN+rVV10": [-16.4, -14.3, -12.8], "optB88-vdW": [-17.7, -15.4, -13.7], "RPBE": [-33.8, -28.7, -25.0], "range": [17.4, 14.4, 12.2], "range_without_RPBE": [1.3, 1.1, 0.9]}}}, "in_rev-vdW-DF2": {"apart": {"Si3H8*": "it lies clear of the slab", "H*": "H to 1 Rh", "SiH3SiH2SiH2*": "Si to 2 Rh and 1 Si (×2); H to 1 Rh (×3)"}, "along_the_path": {"before": {"eV_against_the_top_on_the_structures_mesh": -0.01, "parting_Si1–H4_Å": 1.77, "bonded": "Si to 1 Rh; H to 1 Rh"}, "top": {"eV_against_the_top_on_the_structures_mesh": 0.0, "parting_Si1–H4_Å": 1.98, "bonded": "Si to 1 Rh; H to 1 Rh"}, "after": {"eV_against_the_top_on_the_structures_mesh": -0.65, "parting_Si1–H4_Å": 4.27, "bonded": "Si to 2 Rh; H to 2 Rh"}}, "at_the_top": {"bonds_to_the_slab_Å": {"Si1–Rh(s)": [2.44], "H4–Rh(s)": [1.65]}, "own_bonds_Å": {"Si1–H2": 1.5, "Si1–H3": 1.5, "Si1–Si5": 2.37, "Si5–H6": 1.5, "Si5–H7": 1.5, "Si5–Si8": 2.35, "Si8–H9": 1.5, "Si8–H10": 1.5, "Si8–H11": 1.5}, "bader_charge_e": 0.05, "bader_charges_e": {"Si1": 1.58, "Si5": 1.22, "Si8": 1.9}, "work_function_eV": {"the_layer_alone": 4.34, "with_it": 4.48}, "wavenumbers_cm-1": "236i 44 58 73 102 111 127 139 259 321 368 383 395 435 482 505 638 650 715 751 854 891 911 916 924 1732 2084 2110 2118 2123 2136 2145 2150", "to_the_nearest_spectators_Å": ["H3–H(l) 2.05", "H2–H(l) 2.36", "H7–H(l) 2.56"], "structure_Å": "Si1 0.00 0.00 1.78; H2 1.50 0.04 1.85; H3 -0.44 1.20 2.58; H4 -1.13 -1.12 0.59; Si5 -0.66 -1.62 3.38; H6 -2.02 -1.25 3.90; H7 -0.78 -3.02 2.85; Si8 0.81 -1.57 5.22; H9 0.43 -2.58 6.26; H10 0.78 -0.21 5.83; H11 2.21 -1.86 4.79; Rh(s) -0.81 0.06 -0.52; H(l) -1.12 3.13 2.47; H(l) 3.15 0.46 3.47; H(l) -0.28 -5.40 2.07"}}, "notes": ["Si3H8* is bound differently on the clean face (Si to 1 Rh and 1 Si; H to 1 Rh (×2); H to 1 Si (×2); Si to 1 Rh), so the two faces' values are of unlike states.", "In RPBE the reactant lies above the free molecule at this structure, so barriers and rates from that state mean little there."], "doubts": ["Some of these results are doubtful; see the notes after them."], "notes_on_the_results": {"doubts": ["In rev-vdW-DF2 3 of 5 starts of Si3H8* on the clean face didn't stay as they were. The lowest of those became SiH3SiHSiH3* + H*, 0.37 eV below the given state, which may be short-lived.", "On PET-MAD 14 of 48 starts of Si3H8* on the clean face broke up, so it may split as it lands. Its state is only the lowest that stayed whole.", "SiH3SiH2SiH2* is 0.65 eV higher in rev-vdW-DF2 in the lowest pose found with no bond past the usual limit."]}, "run_times": ["a search for a fragment's layers with the learned potential PET-MAD (208 atoms): 9,397 s on 16 vCPUs (AMD EPYC).", "anneals by molecular dynamics, and relaxations with a learned potential, and not DFT (152 atoms): 125 s on one shared H100.", "relaxations with a learned potential, and not DFT (152 atoms): 3 s on one shared H100.", "rev-vdW-DF2 relaxation of a slab in our DFT code, 5 runs (152 atoms): 181 to 674 s each on 16 vCPUs (AMD EPYC, Intel Xeon).", "rev-vdW-DF2 single point on a slab in our DFT code, with a search for lower electronic states, 4 runs (152 to 163 atoms): 73 to 388 s each on 16 vCPUs (AMD EPYC, Intel Xeon).", "a search for a fragment's poses with the learned potential PET-MAD (107 atoms): 366 s on 16 vCPUs (AMD EPYC).", "a search for a step's saddles with the learned potential PET-MAD, 3 runs (107 to 163 atoms): 963 to 4,711 s each on 16 vCPUs (AMD EPYC).", "a search for a fragment's poses among spectators with the learned potential PET-MAD (163 atoms): 681 s on 16 vCPUs (Intel Xeon).", "rev-vdW-DF2 search for a saddle and its ends in our DFT code, with the learned potential PET-MAD choosing the steps (163 atoms): 4,314 s on 16 vCPUs (Intel Xeon).", "r²SCAN+rVV10 single point on a slab in our DFT code, with a search for lower electronic states, 2 runs (152 to 163 atoms): 179 to 363 s each on 16 vCPUs (AMD EPYC, Intel Xeon).", "optB88-vdW single point on a slab in our DFT code, with a search for lower electronic states, 2 runs (152 to 163 atoms): 48 to 164 s each on 16 vCPUs (AMD EPYC, Intel Xeon).", "RPBE single point on a slab in our DFT code, with a search for lower electronic states, 2 runs (152 to 163 atoms): 46 to 82 s each on 16 vCPUs (AMD EPYC, Intel Xeon).", "rev-vdW-DF2 force constants of an adsorbate by finite differences in our DFT code, 2 runs (163 atoms): 1,290 to 1,947 s each on 16 vCPUs (Intel Xeon)."]}